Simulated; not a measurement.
{"formula": "U3O8(OH)2", "space_group": "P-1", "property": "a calculation that gave no result", "of": {"calculation": "a search for hops corrected in HSE06", "settings": {"ion": "H", "by": "vacancy", "charge": 1, "directions": 1}}, "method": {"name": "a search for hops corrected in HSE06, for the crystal as relaxed in r²SCAN", "program": "dft"}, "notes": ["The remaining notes are on the crystal's structure and ground state.", "Where empty 5f levels set the gap, that in r²SCAN can be far narrower than a hybrid functional's, and we haven't tested it against measurement.", "With spin–orbit coupling a gap in r²SCAN is usually too narrow, so it needn't be nearer the real one than the gap without."], "caution": "The crystal's structure or ground state is in some doubt; see the notes after the results.", "structure": {"cell": {"a": 5.53, "b": 5.856, "c": 7.463, "alpha": 74.6, "beta": 72.29, "gamma": 73.58}, "sites": [["U", "1a", 0, 0, 0], ["U", "2i", 0.4487, 0.5616, 0.249], ["O", "2i", 0.0994, 0.9324, 0.2277], ["O", "2i", 0.2124, 0.3776, 0.3385], ["O", "2i", 0.3033, 0.6879, 0.9585], ["O", "2i", 0.3048, 0.6795, 0.5474], ["O", "2i", 0.3084, 0.2427, 0.851], ["H", "2i", 0.116, 0.7024, 0.5918]], "relaxed_in": "r²SCAN", "starting_structure": "a calculated one from the Materials Project"}, "ground_state": {"method": "r²SCAN", "program": "dft", "energy_above_hull_meV_per_atom": 0, "magnetic_order": "none"}, "notes_on_the_results": {"notes": ["No barrier is given for H⁺ by vacancies, since HSE06's saddle wasn't reached in 10 steps. The search ran in the learned potential PET-OMat, in a supercell of 60 atoms that repeats every 9.5 Å, with the crystal's lattice held. The vacancy is made by removing H⁺, against a uniform background charge. That sets only the whole cell's charge, and a real vacancy may take another. The lattice is r²SCAN's, and HSE06's own could give another barrier. r²SCAN by the DFT code ran first, and put the saddle that seems to limit the path at 1.26 eV, with no correction for the cell's size. That isn't HSE06's value. r²SCAN's forces were already small for the vacancy, which it left as the potential had relaxed it. Energies are counted from the vacancy's lowest form, and the potential's values, in the same supercell, are in brackets. Those values and all of the potential's other figures below come from structures that the potential relaxed and DFT didn't. The hops calculated in HSE06 are one of 5.86 Å, with its saddle at 1.42 eV (1.34); one of 3.42 Å, at 1.49 eV (1.03); one of 3.70 Å along [121], at 1.56 eV (0.70). DFT's steps broke off before they had settled the saddle at 1.56 eV, so that energy is only the last step's, and is no result. The potential's own energies, on structures that it relaxed and DFT didn't, give 1.03 eV in this supercell. Taken as they stand, DFT's give a path along a at 1.49 eV. That figure comes from a run that broke down, so it is no result. For such a defect a potential can be much farther from DFT than for a simple ion in a salt. In the supercell the potential has 1.03 eV for the saddle that limits its own easiest path, and on the same structures, with no atom moved, a second potential, MACE-MPA-0, has 0.94 eV.", "The remaining notes are on the crystal's structure and ground state.", "Only estimates put some other structures of this formula higher, so one may still be lower. They rest on stored DFT results in the DFT code's r²SCAN+rVV10, shifted by a fit to the scale of the DFT code's r²SCAN. Only the shift depends on structures that a learned potential relaxed."]}, "run_times": {"this_calculation": ["HSE06 single point, 26 runs: from 48 s (15 atoms, 24 k-points) to 6.8 min (59 atoms, 1 k-point, spin-polarised, charged cell) on 16 vCPUs (AMD EPYC), summing to 1.8 h.", "r²SCAN single point, 8 runs: from 7 s (15 atoms, 24 k-points) to 39 s (59 atoms, 1 k-point, spin-polarised, charged cell) on 4 vCPUs (AMD EPYC), summing to 4.2 min.", "The learned potential PET-OMat, relaxations and nudged elastic bands for a vacancy's hops, then single points of the smaller cell in MACE-MPA-0 (59 atoms, at least 7 paths, minima and saddles relaxed again with 299 atoms): 68 min on 16 vCPUs (AMD EPYC).", "The learned potential PET-OMat, finite-difference Hessian to precondition DFT's steps, 4 runs (59 atoms): 33 to 53 s each on 4 vCPUs, summing to 2.8 min.", "Together these used 47 vCPU-hours."]}}